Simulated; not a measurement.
{"formula": "La5Sb2As2", "space_group": "Cmce", "property": "Mössbauer parameters", "of": {"nucleus": "121Sb"}, "method": {"name": "r²SCAN+rVV10", "program": "dft", "known_error": "In our tests its isomer shifts missed 16 measured ones by 0.5 mm/s on average, and its quadrupole couplings missed 83 measured ones of various elements, three of them Sb's, by 10% in the median."}, "notes": ["The parameters are for atoms at rest. Velocities are for the γ ray of 37.13 keV. The coupling is eQVzz, for the ground level's tabulated quadrupole moment Q of −543 mb (Stone, IAEA, INDC(NDS)-0833, 2021).", "The isomer shift is against InSb, from the density at the nucleus by a straight line that is fitted to the measured shifts of 16 sites. In our tests that line put InSb itself at +0.47 mm/s, and not at zero. How well it ranks similar crystals hasn't been tested.", "Spin–orbit coupling is left out, which can move the gradients at and beside Sb. In our tests it moved some heavy elements' by next to nothing, and Bi's in Bi₂Se₃ by over half.", "Where the asymmetry is near 1, the signs and Vzz's axis say little."], "structure": {"cell": {"a": 15.898, "b": 8.278, "c": 8.388}, "sites": [["La", "4a", 0, 0, 0], ["La", "16g", 0.1297, 0.1594, 0.3425], ["Sb", "8d", 0.2015, 0, 0], ["As", "8f", 0, 0.1485, 0.6476]], "relaxed_in": "r²SCAN+rVV10", "starting_structure": "a calculated one from the Alexandria database"}, "values": {"sites": {"Sb": {"isomer_shift_mm_per_s": 1.15, "quadrupole_coupling_mm_per_s": 3.3, "Vzz_1e21_V_per_m2": -7.53, "asymmetry": 0.85, "Vzz_axis": "along a (towards a neighbouring La)"}}}, "ground_state": {"method": "r²SCAN+rVV10", "program": "dft", "energy_above_hull_meV_per_atom": 88, "magnetic_order": "none"}, "notes_on_the_results": {"notes": ["By Löwdin's projections, Sb's valence shell holds 1.53 s and 3.84 p electrons, of which the p orbital along the axis of Vzz holds 1.29 electrons, and the two across it 1.27 each on average. These counts move charge from anions to cations, so they compare only between sites with like neighbours, and to about 0.03 electron. In our tests an imbalance of under 0.2 electron followed the gradient poorly. In a few test crystals an s electron was worth about −19 mm/s of shift, and a p electron +1."]}, "run_times": {"this_property": ["r²SCAN+rVV10 single point with electric field gradients, 2 runs (18 atoms): 35 s (180 k-points) and 44 s (320 k-points) on 16 vCPUs (Intel Xeon).", "r²SCAN+rVV10 single point (18 atoms, 180 k-points): 65 s on 16 vCPUs (Intel Xeon).", "Together these used 38 vCPU-minutes."]}}